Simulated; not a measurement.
{"formula": "Ag2ZnSnTe4", "space_group": "I-4", "property": "point defect", "of": {"defect": "Al on Zn's site"}, "method": {"name": "r²SCAN+rVV10 supercell at one k-point, searched from several starting structures in PBEsol, corrected for its size, and set against HSE06's band edges", "program": "VASP 6.6.1, with our DFT code for the band edges and the permittivity, and pydefect 0.10.1 for the correction"}, "notes": ["Only the nearest neighbours are listed, so longer bonds may be left out.", "The remaining notes are on the crystal's structure and ground state.", "The ground state's two gaps alone don't show whether spin–orbit coupling has inverted the bands.", "r²SCAN+rVV10 puts Cu's and Ag's filled d levels too high, so such a compound's gap is typically 0.6 to 1.1 eV too narrow, and can close.", "With spin–orbit coupling a gap in r²SCAN+rVV10 is usually too narrow, unless the bands are inverted, so it needn't be nearer the real one than the gap without."], "caution": "Some of these results are doubtful; see the notes after them.", "values": {"host_band_gap_eV": 0.88, "stable_charges": [1, 0], "transition_levels": [{"charges": "+1/0", "above_valence_band_eV": 0.87, "below_conduction_band_eV": 0.01, "kind": "shallow donor"}], "formation_energy_with_fermi_level_at_valence_band_top_eV": {"+1": -0.06, "0": 0.81}, "formation_energy_with_fermi_level_in_mid_gap_eV": 0.38, "growth_for_these_energies": {"favours_the_defect": "most", "chemical_potentials_from_elements_at_0_K_eV": {"Al": -1.47, "Zn": -1.07}, "in_equilibrium_with": ["the phases into which the crystal would decompose, in its place", "elemental Te", "solid Ag₂Te from the Materials Project", "solid ZnTe from the Materials Project", "solid AgAlTe₂ from the Materials Project"]}}, "structure": {"cell": {"a": 6.388, "c": 12.38}, "sites": [["Ag", "2a", 0, 0, 0], ["Ag", "2c", 0, 0.5, 0.25], ["Zn", "2b", 0, 0, 0.5], ["Sn", "2d", 0, 0.5, 0.75], ["Te", "8g", 0.241, 0.2419, 0.3806]], "relaxed_in": "r²SCAN+rVV10", "starting_structure": "a calculated one, made by putting other elements into a structure from the Materials Project or the Crystallography Open Database and relaxing it with the learned potential PET-OMat"}, "ground_state": {"method": "r²SCAN+rVV10", "program": "our DFT code", "energy_above_hull_meV_per_atom": 18, "magnetic_order": "none"}, "notes_on_the_results": {"notes": ["Charges from +1 to −1 were calculated, in a supercell of 48 atoms whose images lie 11.8 Å apart. There, at one mean-value k-point, away from Γ, VASP relaxed ten defect structures with PBEsol, and then, with r²SCAN+rVV10, the best at each charge that the defect held. A relaxation stops, often at its first step in the second functional, once it is predicted to gain under 4 meV more in the first or 8 meV in the second, and that gain is counted. One that runs out of steps may have up to 50 meV left. The size correction (after Kumagai and Oba) uses a static permittivity of 11.2 to 11.9 by axis, from our DFT code's perturbation theory with r²SCAN. That functional gives this crystal a direct gap of only 0.45 eV, so the permittivity is a rough one, from a coarse k-mesh that avoids the points of high symmetry.", "Aligned by the mean electrostatic potential, HSE06's valence-band top lies 0.27 eV below r²SCAN+rVV10's, and its conduction-band bottom 0.19 eV above r²SCAN+rVV10's, whose gap is 0.42 eV with the supercell's settings. These values leave out spin–orbit coupling, which narrows the ground state's gap by 0.18 eV. Unless it is said below, a deep level stays put while those edges move, so its depth changes by that edge's shift.", "The level (+1/0) is shallow: no deeper state of its electron was found by a search that began in PBEsol, and a hydrogen-like model with a calculated band mass of 0.1 free-electron masses binds it by roughly 0.01 eV.", "At a charge of +1, it has 4 Te at 2.65 Å, where Zn had 4 Te at 2.63 Å.", "These energies put the crystal 18 meV per atom above its competing phases of other formulas, which is within the functional's error, so it is taken as level with them, which narrows the chemical potentials' range or fixes them.", "At a charge of −1 the extra electrons spread widely from each of the search's usual starting structures that settled in PBEsol, whose conduction band lies too low. So four distorted starting structures were relaxed again at a k-point where that band lies 0.20 eV higher. None gave a settled structure with those electrons localised in the gap. A DX centre isn't ruled out.", "With the Fermi level less than 0.06 eV above the valence-band top its energy is below zero, so it would form until it had pushed the Fermi level back."], "on_the_method": {"known_error": "Twenty donors' levels were 0.15 eV from measured ones on average, but the seven deeper than 0.1 eV were 0.4 off and the worst 1.4; formation energies were 0.5 eV off for Schottky and Frenkel pairs, nearly all in halides, and a like calculation of neutral oxygen vacancies was 0.8 eV off."}}, "run_times": {"this_property": ["Our DFT code, r²SCAN single point, 2 runs (8 atoms): 10 s (36 k-points) and 22 s (144 k-points) on 4 vCPUs.", "Our DFT code, r²SCAN single point with band energies, 2 runs (8 atoms, 5×5×5 k-mesh): 15 s (bands at 3 k-points) and 41 s (bands at 80 k-points) on 4 vCPUs.", "Our DFT code, HSE06 single point with band energies (8 atoms, 75 k-points, bands at 1 k-point): 80 s on 16 vCPUs (AMD EPYC).", "Our DFT code, HSE06 single point (8 atoms, 75 k-points): 65 s on 16 vCPUs (AMD EPYC).", "Our DFT code, r²SCAN single point with band energies (8 atoms, 75 k-points, bands at 4 k-points): 7 s on 4 vCPUs (Intel Xeon 6975P-C).", "Our DFT code, r²SCAN DFPT permittivity and Born charges with their ground state (8 atoms, 32 k-points): 1.8 min on 16 vCPUs (AMD EPYC).", "Our DFT code, r²SCAN DFPT Γ-point phonons with their ground state (8 atoms, 32 k-points): 62 min on 4 vCPUs (Intel Xeon Platinum 8488C).", "pydefect, finite-size charge corrections, 9 runs: 2 to 3 s each on 4 vCPUs (AMD EPYC), summing to 23 s.", "Its runs, timed or not, include those on the perfect crystal, and any on an element, but not those behind its hull of competing phases."]}}